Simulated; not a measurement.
{"formula": "La6PtSe2S3", "space_group": "C2/m", "property": "Bader charges", "method": {"name": "r²SCAN+rVV10, with Bader's analysis of the density", "program": "our DFT code", "known_error": "In our tests on over 100 crystals, our DFT code's and VASP's mean charges of an element differed by 0.01 e in the median, and by about 0.3 e at most, in perchlorates, where our DFT code's match a calculation with all the electrons."}, "notes": ["Sites are numbered by element in the order of the structure's list, and are given only where an element's atoms differ by 0.05 e or more.", "A Bader charge is not an oxidation state: in a salt it's usually smaller, and in an alloy it also counts how the atoms share the space.", "Our own script averages the atoms' charges, and gives any maximum of the density on a bond between two like atoms of a non-metal or metalloid to those atoms.", "Electrons between the atoms, as in an electride, count as an atom's unless the density has a maximum there.", "The values leave out spin–orbit coupling."], "values": {"mean_charges_e": {"La": 1.58, "Pt": -1.92, "Se": -1.47, "S": -1.54}, "charges_of_unlike_sites_e": {"S1": -1.49, "S2": -1.57}, "mean_basin_volumes_Å3": {"La": 22.7, "Pt": 34.7, "Se": 32.0, "S": 28.5}}, "structure": {"cell": {"a": 18.565, "b": 4.177, "c": 8.477, "beta": 102.93}, "sites": [["La", "4i", 0.1635, 0, 0.5922], ["La", "4i", 0.1706, 0, 0.0772], ["La", "4i", 0.4983, 0, 0.2402], ["Pt", "2a", 0, 0, 0], ["Se", "4i", 0.3321, 0, 0.6635], ["S", "2c", 0, 0, 0.5], ["S", "4i", 0.3335, 0, 0.1672]], "relaxed_in": "r²SCAN+rVV10", "starting_structure": "a calculated one from the Alexandria database"}, "ground_state": {"method": "r²SCAN+rVV10", "program": "our DFT code", "energy_above_hull_meV_per_atom": 29, "magnetic_order": "none"}, "run_times": {"this_property": ["Our DFT code, r²SCAN+rVV10 single point with Bader charges (12 atoms, 288 k-points): 17 s on 16 vCPUs (AMD EPYC)."]}}